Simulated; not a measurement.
{"fragment": "SiH3SiH2", "formula": "Si2H5", "covered_by": "Ni*, 24 in the cell, or 22.9 a nm²", "face": "δ-Ni₂Si(100)", "about": "Part of a network of reactions for the thermal atomic layer deposition of Ni2Si on itself. The slab was cut from the crystal at rev-vdW-DF2's lattice (a = 5.016, b = 3.715, c = 7.040 Å), and is 6.9 Å thick, with its lowest 44% of atoms held and Ni outermost. In rev-vdW-DF2 it had the lowest surface energy, by only 1 to 3%, of 57 endings of 9 low-index faces that aren't polar, each in its smallest cell, at chemical potentials midway between those of the film's equilibria with its two neighbouring solids. In rev-vdW-DF2's tests of this slab with Cl, CO and an adatom, a finer k-mesh than the energies' moved an energy of adsorption by up to 0.007 eV (0.5%), a wider cell (where the site was the same) by 0.009 eV (0.7%), and more held layers by 0.07 eV (5.0%), where the percentages are of those energies' mean size. The film is taken to be this form of the crystal, though it may grow in another, or be amorphous.", "method": "Plane-wave PAW DFT in our DFT code. rev-vdW-DF2 made the structures and vibrations, from starts that learned potentials proposed, and r²SCAN+rVV10, optB88-vdW and RPBE are single points on those structures. optB88-vdW is close kin to rev-vdW-DF2, so their agreement shows little. RPBE has no dispersion, so it binds large fragments too weakly, to the slab and to each other. A star marks what is adsorbed. Energies are electronic, with no zero-point energy unless they say so. PET-MAD ran with D3 dispersion. The slab is Ni48Si24, with its lowest 32 atoms held, in a cell of 1.05 nm² by 25 Å, with a dipole correction. Its k-mesh is 2×2 shifted for structures and 3×3 for energies, which are extrapolated from a Gaussian smearing of 0.2 eV. Each energy had a search for lower electronic states. rev-vdW-DF2's also tested for a magnet, and the other methods have spin only where it found one. In a bond or a structure the slab's atoms are marked (s) and the layer's (l), and z is from the slab's highest atom under the layer alone. Atoms count as bonded within 1.22 times the sum of their covalent radii plus 0.1 Å, and hollows of different stacking aren't told apart. Wavenumbers are with the slab held still, so by the reduced mass the stretch of a bond to one of its atoms is too low, by up to about half where that atom is much the lighter. The layer is held still too, so the stretch of a heavy atom's bond to one of its light atoms can be several times too low. The layer serves as the surface. Its atoms stay near their places in the lowest arrangement found in which all touch the slab, and none of the slab's moves by over about 1.8 Å. Each energy is taken against that layer alone. Whatever the equation names is added to the whole layer. Whether such a layer would form, or last at a process's temperature, isn't tested here.", "the_layer_alone_in_rev-vdW-DF2": {"copies_by_their_bonds": {"Ni to 1 Ni": 8, "Ni to 3 Ni and 2 Si": 4, "Ni to 3 Ni": 4, "Ni to 1 Ni and 1 Si": 4, "Ni to 4 Ni and 1 Si": 4}, "contacts_of_bonding_length_between_copies": {"Ni–Ni": 72}}, "known_errors": ["Against 9 binding energies of H, O and small molecules on Ru, Rh and Ir, derived from measurements, the mean absolute error was 0.33 eV (29% of the mean size) in rev-vdW-DF2, 0.49 (43%) in r²SCAN+rVV10, 0.33 (29%) in optB88-vdW and 0.29 (25%) in RPBE. In rev-vdW-DF2, all of them were too strong. RPBE's error is mostly that of NH₃ and two alkanes, which it binds too weakly or not at all. In rev-vdW-DF2, 7 differences between them of over 0.2 eV (0.61 on average) were 25% off, and 100% had the right sign. So rev-vdW-DF2 missed our pass mark (0.2 eV and 25%, with differences under 50% off and 85% right in sign). Trends between faces are barely tested. No measured case had a halogen, a precursor or a large ligand, or was on Mo or a compound.", "That check is of clean faces. Among spectators only two values were checked, water's binding among O on Ru and CO's barrier to burning among O on Rh (with 0.44 of a layer, against the measured 0.5), and the mean absolute error was 0.18 eV (20% of the mean size) in rev-vdW-DF2, 0.33 (37%) in r²SCAN+rVV10, 0.18 (21%) in optB88-vdW and 0.27 (30%) in RPBE. These are too few for a pass.", "A lower arrangement may exist. A fragment that is no step's reactant has seldom had such a start.", "Of 161 random states and tops on covered faces, a search twice as long from another seed found one lower by over 0.1 eV for 29 (18%), by 1.12 eV at most, and only a higher one for 25. It found one for 1 of the 2 that had none.", "In 14 random cases with no spin in the narrower cells, VASP's r²SCAN+rVV10 gave the saddles' heights over their two ends within 0.008 eV of this program's on average (1.0% of their mean size), and 0.04 eV at worst."], "search": "The learned potential PET-MAD relaxed 40 starts. Another learned potential relaxed the lowest again, with more starts. DFT relaxed 5 of the proposed structures.", "reaction": "2 SiH4(g) → SiH3SiH2* + 1.5 H2(g)", "its_energy_eV": {"covered": {"rev-vdW-DF2": -2.9, "r²SCAN+rVV10": -2.97, "optB88-vdW": -2.65, "RPBE": -1.89, "range": "1.08 eV, 41% of their mean size (0.32 eV without RPBE)", "signs": "agree"}, "clean": {"rev-vdW-DF2": -2.75, "r²SCAN+rVV10": -3.12, "optB88-vdW": -2.46, "RPBE": -1.85}}, "rise_from_the_clean_face_eV": {"rev-vdW-DF2": -0.15, "r²SCAN+rVV10": 0.15, "optB88-vdW": -0.19, "RPBE": -0.03, "range": "0.34 eV, 262% of their mean size (0.34 eV without RPBE)", "signs": "differ"}, "in_rev-vdW-DF2": {"bonded": "Si to 5 Ni; H to 1 Ni (×2); Si to 1 Ni; H to 2 Ni", "bonded_on_the_clean_face": "Si to 3 Ni and 1 Si; H to 1 Ni (×2); Si to 2 Ni", "bonds_to_the_slab_Å": {"Si1–Ni(l)": [2.24, 2.24, 2.25, 2.65, 2.84], "H2–Ni(l)": [1.59], "H3–Ni(l)": [1.61], "Si4–Ni(l)": [2.31], "H5–Ni(l)": [1.61, 1.72]}, "own_bonds_Å": {"Si1–H2": 1.7, "Si1–H3": 1.68, "Si1–Si4": 2.33, "Si4–H5": 1.82, "Si4–H6": 1.5, "Si4–H7": 1.5}, "bader_charge_e": 0.22, "bader_charges_e": {"Si1": 1.1, "H2": -0.44, "H3": -0.47, "Si4": 1.63, "H5": -0.34, "H6": -0.64, "H7": -0.63}, "work_function_eV": {"the_layer_alone": 4.95, "with_it": 4.82}, "moment_of_the_cell_μB": {"the_layer_alone": 10.81, "with_it": 7.86}, "wavenumbers_cm-1": "57 104 178 250 284 383 410 421 487 528 549 639 867 914 942 1055 1338 1481 1511 2105 2127", "structure_Å": "Si1 0.00 0.00 3.30; H2 -0.31 1.56 3.91; H3 1.58 -0.02 3.87; Si4 -0.94 -1.94 4.19; H5 -0.57 -3.44 3.21; H6 -2.44 -1.96 4.24; H7 -0.37 -2.45 5.47; Ni(l) -0.21 -0.34 1.09; Ni(l) -2.39 0.16 1.77; Ni(l) 0.21 -2.42 2.24; Ni(l) 1.99 -0.62 2.43; Ni(l) -0.78 1.91 2.43; Ni(l) -1.33 -4.07 1.81"}, "doubts": ["Some of these results are doubtful; see the notes after them."], "notes_on_the_results": {"doubts": ["SiH3SiH2* has a moment in r²SCAN+rVV10 that differs from rev-vdW-DF2's by over 2 μB, so that energy may include the slab's own magnetism.", "SiH3SiH2* has a pose 0.63 eV lower in rev-vdW-DF2 that counts as broken, though its Si–Si distance is only 3.10 Å, so its energy depends on where a bond is taken to end.", "In rev-vdW-DF2 3 of 5 starts of SiH3SiH2* didn't stay as they were. The lowest of those became SiHSiH* + 3 H*, 2.21 eV below the given state, which may be short-lived.", "The layer alone has a moment in r²SCAN+rVV10 that differs from rev-vdW-DF2's by over 2 μB, so that energy may include the slab's own magnetism."]}, "run_times": ["a search for a fragment's layers with the learned potential PET-MAD (97 atoms): 2,556 s on 16 vCPUs (AMD EPYC).", "anneals by molecular dynamics, and relaxations with a learned potential, and not DFT (96 atoms): 114 s on one shared H100.", "relaxations with a learned potential, and not DFT, 2 runs (96 to 103 atoms): 1 to 9 s each on one shared H100.", "rev-vdW-DF2 relaxation of a slab in our DFT code, 10 runs (96 to 103 atoms): 239 to 468 s each on 16 vCPUs (AMD EPYC, Intel Xeon).", "rev-vdW-DF2 single point on a slab in our DFT code, with a search for lower electronic states, 3 runs (96 atoms): 377 to 910 s each on 16 vCPUs (AMD EPYC, Intel Xeon).", "a search for a fragment's poses with the learned potential PET-MAD (103 atoms): 395 s on 16 vCPUs (Intel Xeon).", "r²SCAN+rVV10 single point on a slab in our DFT code, with a search for lower electronic states (96 atoms): 1,243 s on 16 vCPUs (Intel Xeon).", "optB88-vdW single point on a slab in our DFT code, with a search for lower electronic states (96 atoms): 943 s on 16 vCPUs (Intel Xeon).", "RPBE single point on a slab in our DFT code, with a search for lower electronic states (96 atoms): 274 s on 16 vCPUs (AMD EPYC).", "rev-vdW-DF2 single point on a slab in our DFT code, with a search for lower electronic states (103 atoms): 658 s on 32 vCPUs (Intel Xeon).", "rev-vdW-DF2 force constants of an adsorbate by finite differences in our DFT code, 2 runs (103 atoms): 798 to 1,802 s each on 16 vCPUs (AMD EPYC, Intel Xeon).", "r²SCAN+rVV10 single point on a slab in our DFT code, with a search for lower electronic states (103 atoms): 1,016 s on 32 vCPUs (AMD EPYC).", "optB88-vdW single point on a slab in our DFT code, with a search for lower electronic states (103 atoms): 168 s on 32 vCPUs (AMD EPYC).", "RPBE single point on a slab in our DFT code, with a search for lower electronic states (103 atoms): 491 s on 32 vCPUs (Intel Xeon)."]}